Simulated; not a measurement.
{"formula": "Bi2NiGaO6", "space_group": "R3", "property": "surface energy and band edges", "of": {"face": "(0 0 0 1)", "terminations": ["Ni, with 3 O at 0.95 Å beneath it as cut", "Bi, with 3 O at 0.59 Å beneath it as cut"]}, "method": {"name": "r²SCAN on a slab, with HSE06 for the band edges that are marked so", "program": "dft", "known_error": "Magnets with a gap are untested, and on ten faces of other crystals ionisation energies were on average 0.8 eV too low in r²SCAN and 0.4 eV off in HSE06, and up to 1.7 and 1.1 too low."}, "notes": ["The slab was started in the crystal's magnetic order, and no other was tried at the face.", "The band edges given are the crystal's own.", "The surface stress is rough: in our test on one face of a metal, it went from 0.8 to 1.9 N/m with the mesh and the thickness.", "The moments are sizes, for each element's outermost atoms, however deep those lie. Each is within a sphere whose radius is about 0.4 of its atom's shortest bond, so a change in that bond at the face changes the value by that alone.", "The cut breaks 11.4 Bi–O (2.33 Å) and 11.4 Ni–O (2.09 Å) bonds per nm², for the two new faces together.", "The slab's two sides differ, so its energy and stress are their means, and any pair of numbers is in the order of the terminations.", "The slab's atoms weren't shaken in DFT, so any distortion that orders the orbitals at the face may have been missed. In our tests with a U on six faces whose ions have a choice of orbitals, shaking lowered two surface energies, by 12 and 23%.", "The slab is bare and stoichiometric. A learned potential (PET-OMat) chose its cut and starting positions, from which r²SCAN relaxed it, with its middle held. A reconstruction may have been missed.", "The remaining notes are on the crystal's structure and ground state.", "r²SCAN can choose the wrong magnetic order, or give one to a crystal that really has none."], "caution": "Some of these results are doubtful; see the notes after them.", "values": {"mean_surface_energy_J_per_m2": 0.72, "ionisation_energy_eV": [5.01, 3.96], "electron_affinity_eV": [4.86, 3.82], "ionisation_energy_hse06_eV": [5.02, 4.21], "electron_affinity_hse06_eV": [4.21, 3.4], "work_function_eV": [4.94, 3.89], "mean_tensile_surface_stress_averaged_over_directions_N_per_m": 1.3, "outer_atoms_move_out_from_slab_middle_A": [{"Ni": -0.39}, {"Bi": 0.23}], "moment_within_spheres_of_topmost_atoms_μB": [{"Ni": 1.52}, {"Ni": 1.68}], "their_moment_within_spheres_in_the_crystal_μB": [{"Ni": 1.66}, {"Ni": 1.66}]}, "structure": {"cell": {"a": 5.503, "c": 13.821}, "sites": [["Bi", "3a", 0, 0, 0], ["Bi", "3a", 0, 0, 0.4949], ["Ni", "3a", 0, 0, 0.2182], ["Ga", "3a", 0, 0, 0.7198], ["O", "9b", 0.0888, 0.7317, 0.2872], ["O", "9b", 0.1003, 0.3481, 0.7852]], "relaxed_in": "r²SCAN", "starting_structure": "a calculated one from the Alexandria database", "slab": {"atoms": 100, "thickness_A": 23.0, "surface_cell": {"a": 5.5, "b": 9.53, "gamma": 90.0}}}, "ground_state": {"method": "r²SCAN", "program": "dft", "energy_above_hull_meV_per_atom": 93, "magnetic_order": "antiferromagnetic", "kind_of_order_is_decided_in_this_method": false}, "notes_on_the_results": {"notes": ["Relaxed in a learned potential, the crystal itself gains a little by distorting, which may have lowered this surface energy by up to 0.04 J/m².", "The slab has next to no gap. That may be because its faces have states of their own or charge passes between them, but also because its d or f electrons have filled other orbitals than in the crystal, so all its values are doubtful.", "HSE06 was run on a mesh that is coarse for a slab with no gap, so its band edges are less sure.", "HSE06 changes the step in potential across the face by 0.7 eV, far more than usual, so its band edges are less sure.", "In r²SCAN+U (U = 2.4 eV on Ni) the crystal has a gap of 0.39 eV. Here it's relaxed and cut without the U, which our slabs keep only for closed shells, or for magnets with a clear gap. The slab's d or f electrons may still have settled in other orbitals than the crystal's, which isn't checked directly.", "The values leave out spin–orbit coupling, which takes the crystal's gap from 0.15 to 0.12 eV, and can move both band edges.", "Another cut of this face gives 0.83 J/m², as the mean of its two sides.", "The remaining notes are on the crystal's structure and ground state.", "The magnetic order is undecided, since the states that were compared may fill their orbitals differently.", "In its magnetic order, a distortion shifts atoms by up to 0.01 Å, which is averaged out in the structure that is given.", "Without a U, the gap in r²SCAN of a compound with moments on an open d shell can be several times too narrow."]}, "run_times": {"this_property": ["The learned potential PET-OMat, first guess at the structure, which DFT may not use (20 atoms): 11 s on 4 vCPUs (AMD EPYC).", "The learned potential PET-OMat, screening and relaxations of candidate slabs, 4 runs: from 86 s (at most 96 atoms, 1 face) to 5.8 min (at most 200 atoms, 3 faces) on 16 vCPUs (AMD EPYC), summing to 15 min.", "r²SCAN single point, 29 runs (spin-polarised): from 40 s (20 atoms, 162 k-points) to 28 min (120 atoms, 18 k-points, cell with vacuum) on 16 vCPUs, summing to 4.1 h.", "r²SCAN single point, 2 runs (120 atoms, 60 k-points, spin-polarised, cell with vacuum): 8.4 to 21 min each on 32 vCPUs.", "r²SCAN relaxation in a fixed cell, 14 runs (spin-polarised, cell with vacuum): from 3.0 min (40 atoms, 16 k-points, 13 steps) to 61 min (60 atoms, 49 k-points, 26 steps) on 16 vCPUs, summing to 3.5 h.", "r²SCAN relaxation in a fixed cell (120 atoms, 28 k-points, spin-polarised, cell with vacuum, 15 steps): 26 min on 32 vCPUs (Intel Xeon).", "r²SCAN single point with band energies, 3 runs (spin-polarised): from 13 s (20 atoms, 32 k-points, bands at 1 k-point) to 18 min (100 atoms, 60 k-points, bands at 22 k-points, cell with vacuum) on 16 vCPUs (Intel Xeon), summing to 19 min.", "HSE06 single point with band energies, 2 runs (20 atoms, 32 k-points, bands at 3 k-points, spin-polarised): 2.5 to 3.9 min each on 16 vCPUs (Intel Xeon).", "PBEsol+U single point, 2 runs (20 atoms, 12 k-points, spin-polarised): 13 to 17 s each on 4 vCPUs (Intel Xeon).", "PBEsol+U search for the lowest filling of the orbitals (20 atoms, 12 k-points, spin-polarised, light settings): 21 s on 4 vCPUs (Intel Xeon).", "HSE06 single point, 3 runs (60 atoms, spin-polarised, cell with vacuum): from 12 min (8 k-points) to 30 min (12 k-points) on 16 vCPUs (Intel Xeon), summing to 69 min.", "Together these used 179 vCPU-hours.", "These runs were for 5 cuts of its faces together."]}}